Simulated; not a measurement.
{"formula": "C24H24Cu2N6O12", "space_group": "P-1", "property": "effective masses", "method": {"name": "r²SCAN+rVV10 without spin–orbit coupling or phonons, as the bare bands' conductivity masses, averaged over each edge's carriers at 300 K", "program": "The DFT code and BoltzTraP2 26.3.1"}, "notes": ["A carrier's mass is the harmonic mean over directions.", "The distance to the next band is the least at one k-point, among the states within 0.1 eV of the edge.", "The moments are held in their order, which a real crystal may have lost at 300 K. Another order, even of nearly the same energy, can halve or double a heavy mass.", "Values are capped at 50 mₑ. A heavier mass is only rough, and the interpolation's noise can make it far too light.", "Coordinates of k are in the reciprocal axes of the conventional cell.", "The remaining notes are on the crystal's structure and ground state.", "Without a U, the gap in r²SCAN+rVV10 of a compound with moments on an open d shell can be several times too narrow.", "r²SCAN+rVV10 can choose the wrong magnetic order, or give one to a crystal that really has none."], "caution": "Some of these results are doubtful; see the notes after them.", "structure": {"cell": {"a": 6.805, "b": 9.641, "c": 10.166, "alpha": 72.27, "beta": 76, "gamma": 76.29}, "sites": [["N", "2i", 0.0012, 0.2411, 0.2649], ["N", "2i", 0.439, 0.3448, 0.3317], ["N", "2i", 0.5, 0.3848, 0.7904], ["H", "2i", 0.0133, 0.9992, 0.8471], ["H", "2i", 0.1106, 0.2203, 0.6975], ["H", "2i", 0.1562, 0.4803, 0.6008], ["H", "2i", 0.2108, 0.0282, 0.9118], ["H", "2i", 0.1871, 0.6956, 0.4986], ["H", "2i", 0.2145, 0.3879, 0.0833], ["H", "2i", 0.1764, 0.5634, 0.0791], ["H", "2i", 0.2261, 0.9494, 0.3575], ["H", "2i", 0.2724, 0.0404, 0.5506], ["H", "2i", 0.3639, 0.2385, 0.963], ["H", "2i", 0.4574, 0.9846, 0.1234], ["H", "2i", 0.4934, 0.1323, 0.3155], ["Cu", "2i", 0.3967, 0.5697, 0.8527], ["C", "2i", 0.078, 0.9728, 0.9424], ["C", "2i", 0.1534, 0.8073, 0.9784], ["C", "2i", 0.2016, 0.2543, 0.5937], ["C", "2i", 0.2263, 0.4009, 0.5397], ["C", "2i", 0.2804, 0.7136, 0.3945], ["C", "2i", 0.2943, 0.1545, 0.5134], ["C", "2i", 0.3071, 0.8555, 0.3171], ["C", "2i", 0.3449, 0.4434, 0.4068], ["C", "2i", 0.3754, 0.5958, 0.3368], ["C", "2i", 0.4144, 0.2039, 0.3831], ["C", "2i", 0.4342, 0.8747, 0.1861], ["C", "2i", 0.4684, 0.2485, 0.8631], ["O", "2i", 0.0587, 0.8632, 0.6393], ["O", "2i", 0.0715, 0.7241, 0.0878], ["O", "2i", 0.0883, 0.6272, 0.7414], ["O", "2i", 0.1553, 0.2169, 0.1709], ["O", "2i", 0.276, 0.4789, 0.0463], ["O", "2i", 0.3024, 0.7646, 0.8865]], "relaxed_in": "r²SCAN+rVV10", "starting_structure": "a measured one from the Crystallography Open Database"}, "values": {"electron_mass_mₑ": "over 50", "electron_masses_by_direction_mₑ": {"at 7° from b": "over 50", "at 8° from [10−1]": "over 50", "at 24° from [101]": "over 50"}, "electron_density_of_states_mass_mₑ": 24, "effective_density_of_conduction_states_at_300_K_per_cm3": 2.9e+21, "conduction_bottom_at": "zone-boundary point k = (0, 0, 0.5)", "distance_to_the_next_conduction_band_of_its_spin_eV": 0.58, "hole_mass_mₑ": 34, "hole_masses_by_direction_mₑ": {"along [1−10]": 12, "at 6° from the normal to the ab plane": "over 50", "at 21° from [110]": "over 50"}, "hole_density_of_states_mass_mₑ": 16, "effective_density_of_valence_states_at_300_K_per_cm3": 1.6e+21, "valence_top_at": "zone-boundary point k = (0, 0.5, 0)", "distance_to_the_next_valence_band_of_its_spin_eV": 0.22}, "ground_state": {"method": "r²SCAN+rVV10", "program": "dft", "energy_above_hull_meV_per_atom": 309, "magnetic_order": "antiferromagnetic"}, "notes_on_the_results": {"notes": ["The conduction band comes within 0.02 eV of its bottom at the zone-boundary point k = (0.5, 0, 0) too.", "Electrons, whose edge lies at the zone-boundary point k = (0, 0, 0.5): 1000 mₑ at 7° from b, 2500 at 8° from [10−1] and 14000 at 24° from [101], with a harmonic mean of 2100. Their band comes within 0.02 eV of that edge at the zone-boundary point k = (0.5, 0, 0), where the gap counts as direct. Their density-of-states mass, with all bands and valleys, is 23.6 mₑ. At the edge's own wavevector, the next band of its spin lies 0.58 eV higher. Among the states within 0.1 eV of the edge, that vertical distance is no smaller.", "The valence band comes within 0.02 eV of its top at the zone-boundary point k = (0.5, 0, 0) too.", "Holes, whose edge lies at the zone-boundary point k = (0, 0.5, 0): 12.2 mₑ along [1−10], 230 at 6° from the normal to the ab plane and 1000 at 21° from [110], with a harmonic mean of 34.3. Their band comes within 0.02 eV of that edge at the zone-boundary point k = (0.5, 0, 0), where the gap counts as direct. Their density-of-states mass, with all bands and valleys, is 15.6 mₑ. At the edge's own wavevector, the next band of its spin lies 0.31 eV lower. Among the states within 0.1 eV of the edge, that vertical distance falls to about 0.22 eV.", "HSE06 puts the valence top at zone-boundary point k = (0.5, 0.5, 0.5), so the holes' masses may differ from these.", "The gap of these bands, 1.95 eV, is well under HSE06's, 3.88, but HSE06 can overstate the gaps of such compounds, so either may be the nearer.", "The remaining notes are on the crystal's structure and ground state.", "Its volume ends 7% smaller than in the measured structure from which it began. The calculation leaves out thermal and zero-point expansion."], "on_the_method": {"known_error": "We have no test on magnets or on crystals of molecules or on bands as narrow as its electrons' and holes', whose masses depend strongly on the functional, and whose real carriers often hop as small polarons."}}, "run_times": {"this_property": ["r²SCAN+rVV10 single point with band energies, 5 runs (68 atoms, 72 k-points, spin-polarised): from 2.9 min (bands at 60 k-points) to 14 min (bands at 320 k-points) on 16 vCPUs (Intel Xeon), summing to 38 min.", "BoltzTraP2, band interpolation and Boltzmann transport (68 atoms, 10 bands, 70 irreducible k-points): 3 s on 4 vCPUs (Intel Xeon).", "Together these used 10 vCPU-hours."]}}